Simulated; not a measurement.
{"formula": "ScPd", "space_group": "Pm-3m", "property": "relaxed structure and ground state", "method": {"name": "r²SCAN", "program": "ABINIT 10.8.3", "in_general": "The crystal is relaxed with density functional theory in ABINIT, a plane-wave PAW code, using r²SCAN, a meta-GGA functional, with spin. DFT starts from a learned potential's guess (PET-MAD or PET-OMat) where that lies near the starting structure, and from the starting structure too where the guess goes far. A few collinear magnetic orders are tried wherever a moment survives, and the relaxation keeps the starting symmetry unless such an order lowers it. All this is at 0 K, for perfectly ordered crystals, without zero-point energy, spin–orbit coupling, a Hubbard U or long-range dispersion forces. ABINIT's PAW files are the JTH set, which was made with PBE."}, "structure": {"cell": {"a": 3.299}, "sites": [["Sc", "1a", 0, 0, 0], ["Pd", "1b", 0.5, 0.5, 0.5]], "relaxed_in": "r²SCAN", "starting_structure": "a measured one from the Crystallography Open Database", "before_relaxation": {"space_group": "Pm-3m", "cell": {"a": 3.283}, "sites": [["Sc", "1a", 0, 0, 0], ["Pd", "1b", 0.5, 0.5, 0.5]]}}, "values": {"volume_Å3_per_atom": 17.95, "density_g_per_cm3": 7.0, "formation_energy_eV_per_atom": -0.907, "band_gap_eV": 0.0, "magnetic_order": "none"}, "measured": ["Measured at an unlisted temperature: a = 3.283 Å (Transactions of the Metallurgical Society of AIME 224, 1082, 1962; COD 1523179). The relaxed volume is 1.5% larger."], "notes_on_the_results": {"notes": ["Relaxed ScPd: space group Pm-3m, 2 atoms in the primitive cell, 17.95 Å³ per atom, 7.00 g/cm³", "Neighbours: Sc has 8 Pd at 2.86 Å and 6 Sc at 3.30 Å. Pd has 8 Sc at 2.86 Å and 6 Pd at 3.30 Å.", "Formation energy: −0.907 eV per atom, from hcp Sc (space group P6_3/mmc, ferromagnetic in r²SCAN, unlike the real metal; the moments lower it by about 40 meV per atom) and fcc Pd (space group Fm-3m, ferromagnetic in r²SCAN, unlike the real metal; the moments lower it by about 10 meV per atom).", "Magnetism: no moments. No lower state came from starting with parallel spins.", "Band gap (r²SCAN): none, so it is a metal. The density of states at the Fermi level, averaged over about 0.1 eV, is 0.60 per eV per atom."]}, "run_times": {"this_calculation": ["ABINIT, r²SCAN single point, 3 runs (2 atoms, light settings): from 24 s (1,024 k-points) to 47 s (128 k-points, spin-polarised) on 16 vCPUs, summing to 1.9 min.", "The learned potential PET-OMat, finite-difference Hessian to precondition DFT's relaxation, 2 runs (2 atoms): 9 s each on 4 vCPUs (AMD EPYC).", "ABINIT, r²SCAN relaxation, 2 runs (2 atoms, 2 steps): 34 s (1,372 k-points) and 53 s (3,456 k-points) on 16 vCPUs (Intel Xeon).", "ABINIT, r²SCAN single point with band energies (2 atoms, 1,372 k-points, bands at 118 k-points): 41 s on 16 vCPUs (Intel Xeon).", "Together these used 65 vCPU-minutes."]}}